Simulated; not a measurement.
{"formula": "GaAs", "crystal": "GaAs", "space_group": "F-43m", "property": "how much a point defect lowers the lattice thermal conductivity", "of": {"defect": "Ti on Ga's site", "site": "4a (0, 0, 0)", "charge": -1, "unpaired_electrons": 2, "guest's_distance_from_that_site_in_r²SCAN_Å": 0.0, "masses_amu": {"Ti": 47.9, "Ga": 69.7}, "1e20_per_cm3_as_percent_of_the_atoms": 0.23}, "series": ["Defects on Ga's site in GaAs, at a charge of −1, as scatterers of heat", "Ti on Ga's site in GaAs, at each charge, as a scatterer of heat", "Ti on Ga's site in different crystals, at a charge of −1, as a scatterer of heat"], "method": {"programs": "VASP 6.6.1 for the forces, phono3py 4.13 for three-phonon scattering and the Boltzmann equation, FourPhonon 1.3 for four-phonon scattering, and our own scripts for the sum over the three lowest branches, isotope scattering (by Tamura's formula), relaxations, force constants and T-matrix", "steps": ["The defect's spin and starting structure were taken from a separate search of ours in VASP, among several structures. By that search's energies in r²SCAN, set against HSE06's band edges, this is its stable charge for Fermi levels from 1.18 to 1.36 eV above the valence-band top, in a gap of 1.36 eV.", "It was relaxed in r²SCAN in supercells of 64 and 216 sites, and from r²SCAN's structure in HSE06 and in PBEsol in 64, each at that method's own lattice constants, in a uniform background charge, with its spin held. Since one k-point can distort a defect in the small supercell, r²SCAN relaxed it there with 4 symmetric ones, and the force that one alone then leaves was taken out of the other two methods' relaxations. Its distances and stretching constants are given for the large supercell in r²SCAN, and for the small one in the other two. ", "In each of those, force constants were calculated for the guest and its first neighbours, and for any far-moved or spin-bearing atoms and their neighbours, by moves of ±0.02 Å, with symmetry used for equivalent atoms. In r²SCAN's small supercell that was done for the nearest 17 atoms, out to about the second neighbours, and every method takes the outer ones' part from there. HSE06 and PBEsol take the change from the small supercell to the large one from r²SCAN. Further out, to about 11 Å, the change in the force constants comes from the defect's strain and the pure crystal's third-order constants.", "Each phonon's rate of scattering is the T-matrix's, which holds to all orders for one defect in an endless crystal (after Mingo and others, 2010). It's averaged over the defect's orientations, multiplied by the concentration, and added to the phonon's other rates. A rate that is given for a frequency is a weighted mean over the phonons within about 12% of it, each scaled to it as the fourth power (or within about 20% and as the square, for the pure crystal's). So near a sharp resonance it can be far from the rate at that very frequency. Mass and bonds interfere, so their separate parts don't add up to the whole. A resonance here is a frequency at which one scattering channel's phase shift rises through an odd multiple of π/2, where that channel scatters as strongly as it can. It may be sharp or very broad, and is counted only if the shift goes on by at least 0.1π before it falls back. The shifts are found with the crystal's spectrum smoothed over about 0.2% of its highest frequency, so a resonance that needs a sharper feature of that spectrum, such as a flat band's edge, isn't counted. In 200 tests on coarser grids of frequencies and wavevectors, 96% gave the same result within 3%. In the others the lowest resonance moved by up to 60%, or was found on only one grid.", "The pure crystal was relaxed in each method, at 0 K and with no thermal expansion. HSE06's was relaxed in r²SCAN with the hybrid's change in the forces and stress added, as found in a supercell of 64 atoms.", "Its harmonic force constants come from moving each atom by ±0.02 Å, in r²SCAN in a supercell of 216 atoms. HSE06's and PBEsol's are those, plus the method's own difference from r²SCAN in 64 atoms. Each supercell has one k-point, away from Γ, and a cutoff of 420 eV. The host's Ga has its d shell in the PAW core. The dipoles' long-range part has VASP's Born charges in PBEsol, and the electronic permittivity in r²SCAN from our DFT code. It's multiplied by 1.01 in HSE06 and 0.88 in PBEsol, as fitted to their distant force constants.", "Its third- and fourth-order constants were fitted to the forces in small, randomly shaken supercells, in r²SCAN and in PBEsol. HSE06 has no fit of its own. It takes r²SCAN's, with the third order multiplied by 1.03, the ratio of the two methods' cubic forces in one shaken supercell.", "The conductivity is the lattice's alone, with three-phonon, four-phonon and natural isotope scattering, and is a mean over directions unless one is named. Relaxation times were summed over a mesh of 29,791 wavevectors, except in the three lowest branches, which our own script summed over 6,000 distinct ones that crowd towards Γ. There the three- and four-phonon rates are interpolated, with the three-phonon ones near Γ calculated on meshes two and four times as fine. For longer waves than were calculated, both are taken to fall as the square of the frequency. What the full solution of the Boltzmann equation adds to the relaxation times' result was taken from a mesh of 9,261 wavevectors, and the tunnelling between branches was added."], "known_error": "This method missed our pass mark against measurements at 300 K. For 11 impurities that give few free carriers, r²SCAN's added thermal resistivity is typically off by a factor of 1.6, either way, where the mark was 1.5. The worst three are off by 2.5 to 3, and the conductivity itself typically by 22%. Of 21 pairs of their samples that differ clearly, 15 are in the right order. A twelfth impurity gave no result. It's much worse for dopants that give free carriers. For five in Si, 3C-SiC and GaN, the measured added resistivity is typically four times r²SCAN's, and can be far more, probably because the carriers' own scattering is left out. So these values aren't those of a crystal with that many free carriers. The change in the force constants is cut off beyond the nearest atoms, in every method alike. Against r²SCAN's own forces for a frozen sound wave, on ten dopants, that put the bonds' part of the scattering off by about 10% in the middle of the acoustic band, and by a typical factor of 1.5 (2.7 at worst) at the lowest frequencies tested, either way. Against published calculations of 12 defects, r²SCAN's added resistivity is within 40% for nine. For three shallow dopants it's about two to four times smaller than theirs, which we haven't explained."}, "results": {"r²SCAN": {"mean_conductivity_at_300_K_without_free_carriers_W_per_m_K": {"pure": 43.2, "1e17 per cm³": 43.1, "1e18 per cm³": 42.9, "1e19 per cm³": 40.7, "1e20 per cm³": 30.1, "1e21 per cm³": 14.3}, "defects_per_cm3_that_lower_it_by": {"a tenth": 2e+19, "half": 3.2e+20}, "with_1e20_defects_per_cm3": {"fall_at_300_K_percent": 30, "added_thermal_resistivity_at_300_K_m_K_per_kW": 10, "conductivity_at_300_K_with_part_of_the_scattering_W_per_m_K": {"the change of mass alone": 41.3, "the change of the bonds alone": 30.2}, "other_conductivities_W_per_m_K": {"at 200 K": {"pure": 70.5, "with_defects": 42.9}, "at 400 K": {"pure": 30.7, "with_defects": 23.2}, "at 600 K": {"pure": 19.0, "with_defects": 15.7}, "with boundaries that limit free paths to 20 nm, at 300 K": {"pure": 7.19, "with_defects": 6.21}, "with boundaries that limit free paths to 100 nm, at 300 K": {"pure": 16.6, "with_defects": 12.6}, "with boundaries that limit free paths to 1000 nm, at 300 K": {"pure": 31.2, "with_defects": 21.3}}, "below_which_half_of_the_heat_is_carried_by_relaxation_times_at_300_K": {"frequency_THz": {"pure": 1.8}, "free_path_nm": {"pure": 190}}, "mean_scattering_rates_of_phonons_at_300_K_per_ns": {"0.5 THz": {"by_the_defects": 0.045, "by_their_mass_alone": 0.0011, "by_their_bonds_alone": 0.044, "in_the_pure_crystal": 2.2}, "1 THz": {"by_the_defects": 0.89, "by_their_mass_alone": 0.02, "by_their_bonds_alone": 0.88, "in_the_pure_crystal": 4.8}, "1.5 THz": {"by_the_defects": 8.0, "by_their_mass_alone": 0.15, "by_their_bonds_alone": 8.1, "in_the_pure_crystal": 9.0}, "2 THz": {"by_the_defects": 42, "by_their_mass_alone": 1.0, "by_their_bonds_alone": 47, "in_the_pure_crystal": 30}, "3 THz": {"by_the_defects": 25, "by_their_mass_alone": 5.4, "by_their_bonds_alone": 28, "in_the_pure_crystal": 49}, "4 THz": {"by_the_defects": 3.2, "by_their_mass_alone": 0.88, "by_their_bonds_alone": 2.3, "in_the_pure_crystal": 85}}}, "lowest_resonance": "none up to 4.7 THz, below which over 90% of the pure crystal's heat is carried", "the_guest's_neighbours": [{"to": "4 As", "distance_Å": 2.52, "stretching_constant_eV_per_Å2": 6.6}], "Ga's_neighbours_in_the_pure_crystal": [{"to": "4 As", "distance_Å": 2.46, "stretching_constant_eV_per_Å2": 5.9}], "principal_stiffnesses_against_moving_that_atom_alone_eV_per_Å2": {"Ti": [11.0, 11.0, 11.0], "Ga in the pure crystal": [9.6, 9.6, 9.6]}}, "HSE06": {"mean_conductivity_at_300_K_without_free_carriers_W_per_m_K": {"pure": 46.9, "1e17 per cm³": 46.9, "1e18 per cm³": 46.6, "1e19 per cm³": 43.9, "1e20 per cm³": 31.8, "1e21 per cm³": 14.9}, "defects_per_cm3_that_lower_it_by": {"a tenth": 1.7e+19, "half": 2.9e+20}, "with_1e20_defects_per_cm3": {"fall_at_300_K_percent": 32, "added_thermal_resistivity_at_300_K_m_K_per_kW": 10, "conductivity_at_300_K_with_part_of_the_scattering_W_per_m_K": {"the change of mass alone": 44.8, "the change of the bonds alone": 31.7}, "other_conductivities_W_per_m_K": {"at 200 K": {"pure": 76.5, "with_defects": 45.1}, "at 400 K": {"pure": 33.4, "with_defects": 24.6}, "at 600 K": {"pure": 20.8, "with_defects": 16.8}, "with boundaries that limit free paths to 20 nm, at 300 K": {"pure": 7.42, "with_defects": 6.32}, "with boundaries that limit free paths to 100 nm, at 300 K": {"pure": 17.3, "with_defects": 12.9}, "with boundaries that limit free paths to 1000 nm, at 300 K": {"pure": 33.3, "with_defects": 22.0}}, "below_which_half_of_the_heat_is_carried_by_relaxation_times_at_300_K": {"frequency_THz": {"pure": 1.8}, "free_path_nm": {"pure": 220}}, "mean_scattering_rates_of_phonons_at_300_K_per_ns": {"0.5 THz": {"by_the_defects": 0.046, "by_their_mass_alone": 0.001, "by_their_bonds_alone": 0.045, "in_the_pure_crystal": 1.9}, "1 THz": {"by_the_defects": 0.9, "by_their_mass_alone": 0.019, "by_their_bonds_alone": 0.89, "in_the_pure_crystal": 4.4}, "1.5 THz": {"by_the_defects": 7.7, "by_their_mass_alone": 0.13, "by_their_bonds_alone": 8.0, "in_the_pure_crystal": 7.9}, "2 THz": {"by_the_defects": 47, "by_their_mass_alone": 0.94, "by_their_bonds_alone": 59, "in_the_pure_crystal": 27}, "3 THz": {"by_the_defects": 26, "by_their_mass_alone": 5.6, "by_their_bonds_alone": 30, "in_the_pure_crystal": 50}, "4 THz": {"by_the_defects": 3.1, "by_their_mass_alone": 0.87, "by_their_bonds_alone": 2.3, "in_the_pure_crystal": 70}}}, "lowest_resonance": "none up to 4.8 THz, below which over 90% of the pure crystal's heat is carried", "the_guest's_neighbours": [{"to": "4 As", "distance_Å": 2.53, "stretching_constant_eV_per_Å2": 6.8}], "Ga's_neighbours_in_the_pure_crystal": [{"to": "4 As", "distance_Å": 2.45, "stretching_constant_eV_per_Å2": 6.1}], "principal_stiffnesses_against_moving_that_atom_alone_eV_per_Å2": {"Ti": [10.7, 10.7, 10.7], "Ga in the pure crystal": [10.0, 10.0, 10.0]}}, "PBEsol": {"mean_conductivity_at_300_K_without_free_carriers_W_per_m_K": {"pure": 36.9, "1e17 per cm³": 36.9, "1e18 per cm³": 36.5, "1e19 per cm³": 33.4, "1e20 per cm³": 23.3, "1e21 per cm³": 11.7}, "defects_per_cm3_that_lower_it_by": {"a tenth": 1.1e+19, "half": 2.4e+20}, "with_1e20_defects_per_cm3": {"fall_at_300_K_percent": 37, "added_thermal_resistivity_at_300_K_m_K_per_kW": 16, "conductivity_at_300_K_with_part_of_the_scattering_W_per_m_K": {"the change of mass alone": 35.7, "the change of the bonds alone": 23.3}, "other_conductivities_W_per_m_K": {"at 200 K": {"pure": 61.0, "with_defects": 33.4}, "at 400 K": {"pure": 26.2, "with_defects": 18.0}, "at 600 K": {"pure": 16.1, "with_defects": 12.3}, "with boundaries that limit free paths to 20 nm, at 300 K": {"pure": 6.14, "with_defects": 5.06}, "with boundaries that limit free paths to 100 nm, at 300 K": {"pure": 13.6, "with_defects": 9.52}, "with boundaries that limit free paths to 1000 nm, at 300 K": {"pure": 25.8, "with_defects": 15.7}}, "below_which_half_of_the_heat_is_carried_by_relaxation_times_at_300_K": {"frequency_THz": {"pure": 1.6}, "free_path_nm": {"pure": 250}}, "mean_scattering_rates_of_phonons_at_300_K_per_ns": {"0.5 THz": {"by_the_defects": 0.094, "by_their_mass_alone": 0.0013, "by_their_bonds_alone": 0.092, "in_the_pure_crystal": 1.9}, "1 THz": {"by_the_defects": 2.3, "by_their_mass_alone": 0.026, "by_their_bonds_alone": 2.2, "in_the_pure_crystal": 5.0}, "1.5 THz": {"by_the_defects": 36, "by_their_mass_alone": 0.23, "by_their_bonds_alone": 37, "in_the_pure_crystal": 11}, "2 THz": {"by_the_defects": 80, "by_their_mass_alone": 1.7, "by_their_bonds_alone": 86, "in_the_pure_crystal": 44}, "3 THz": {"by_the_defects": 43, "by_their_mass_alone": 6.4, "by_their_bonds_alone": 46, "in_the_pure_crystal": 70}, "4 THz": {"by_the_defects": 3.9, "by_their_mass_alone": 0.92, "by_their_bonds_alone": 3.8, "in_the_pure_crystal": 130}}}, "lowest_resonance": "none up to 4.3 THz, below which over 90% of the pure crystal's heat is carried", "the_guest's_neighbours": [{"to": "4 As", "distance_Å": 2.48, "stretching_constant_eV_per_Å2": 6.8}], "Ga's_neighbours_in_the_pure_crystal": [{"to": "4 As", "distance_Å": 2.46, "stretching_constant_eV_per_Å2": 5.9}], "principal_stiffnesses_against_moving_that_atom_alone_eV_per_Å2": {"Ti": [10.9, 10.9, 10.9], "Ga in the pure crystal": [9.3, 9.3, 9.3]}}}, "agreement": "At 300 K, 1e20 of these defects per cm³ lower the mean conductivity by 30% in r²SCAN, 32% in HSE06 and 37% in PBEsol. So the methods roughly agree on the added resistivity, whose largest value is 1.57 times the smallest. Beside that of the Ga that it replaces, the guest's mean stiffness is 14% higher in r²SCAN, 7% higher in HSE06 and 16% higher in PBEsol. In every method the change of the bonds alone scatters more than that of mass. None of them has a resonance in the range that was searched.", "structure": {"host": {"cell_in_Å": {"r²SCAN": {"a": 5.672}, "HSE06": {"a": 5.667}, "PBEsol": {"a": 5.683}}, "sites_in_r²SCAN": [["Ga", "4a", 0.0, 0.0, 0.0], ["As", "4c", 0.25, 0.25, 0.25]], "starting_structure": "a measured one from the Crystallography Open Database"}, "the_guest's_place_in_r²SCAN_as_fractions_of_the_cell": [0.0, 0.0, 0.0], "nearby_atoms_in_r²SCAN_in_Å_from_the_guest_with_x_along_a_and_y_in_the_plane_of_a_and_b": [["Ti", 0.0, 0.0, 0.0], ["As", 1.45, 1.45, 1.46], ["As", -1.46, 1.45, -1.45], ["As", 1.45, -1.46, -1.45], ["As", -1.46, -1.46, 1.46], ["Ga", -2.85, 0.03, -2.85], ["Ga", 2.85, -2.85, -0.03], ["Ga", 0.03, -2.85, -2.85], ["Ga", 2.85, 2.85, 0.03], ["Ga", -2.85, -2.85, 0.03], ["Ga", -0.03, 2.85, -2.85], ["Ga", 2.85, 0.03, 2.85], ["Ga", -0.03, -2.85, 2.85], ["Ga", 2.85, -0.03, -2.85], ["Ga", -2.85, 2.85, -0.03], ["Ga", -2.85, -0.03, 2.85], ["Ga", 0.03, 2.85, 2.85]]}, "notes": {"on all the methods": ["These values are for this defect alone, spread at random, with no clusters or precipitates. The higher concentrations may be far more than the crystal can dissolve.", "A charged defect comes with free carriers or with other defects that balance its charge, and their own scattering is left out, as is any heat that carriers conduct. For a shallow dopant, the free carriers can scatter more than the dopant does.", "The charge's pull on the ions is included only within the supercell. In 16 tests in r²SCAN, carrying it on to 11 Å by Coulomb's law typically raised the added resistivity by about 10% (from −4 to +21%), so it's probably a little low here, unless other charges screen that pull. The rates at the lowest frequencies typically rose by half, and at most nearly threefold, while some others fell. In 56 more tests it moved the lowest resonance by over 10% in about a tenth, and at most by a factor of two.", "Scattering by the defect's spin, or by its hopping between equivalent distortions, is left out.", "Spin–orbit coupling is left out.", "In r²SCAN, the added resistivity at 1e20 per cm³ changes by 0.94% without the finest mesh of wavevectors, by relaxation times, and by 1.4% if the second neighbours' own force constants come from the strain alone.", "In the small supercell, one k-point leaves a force of up to 0.12 eV/Å in r²SCAN on the structure that was relaxed with several. So the defect feels its periodic images strongly there, and the other methods' differences from r²SCAN are less sure.", "The pure crystal's own force constants and scattering rates were calculated once beforehand, in 113 core-hours, which the runs below leave out.", "VASP prints its BRMIX warning once in a charged cell's first, rough run, since that starts from neutral atoms' density. That one is harmless."], "on PBEsol": ["Force constants that should be equal differ from their mean by up to 0.39 eV/Å², or 3.8% of a host atom's stiffness, so they are rough.", "Its highest filled level lies only 0.11 eV below the lowest empty one of that spin. The force constants are sensitive to that gap, and phonons may also scatter by exciting the electrons, which is left out.", "Left free, it lost some of the symmetry of r²SCAN's structure in the small supercell, but gained under 1 meV by that. The single k-point lacks that symmetry too and is the likely cause, so it was relaxed again with the symmetry held, and that is the structure used."]}, "run_times": ["r²SCAN relaxation in VASP, 2 runs (64 to 216 atoms): 574 to 1,579 s each on 32 vCPUs (AMD EPYC, Intel Xeon).", "r²SCAN relaxation in VASP (64 atoms): 165 s on 16 vCPUs (Intel Xeon).", "r²SCAN force constants in VASP (64 atoms): 2,812 s on 16 vCPUs (Intel Xeon).", "the change in the force constants, and the supercell's stability, 4 runs: 1 to 2 s each on 4 vCPUs (AMD EPYC, Intel Xeon).", "r²SCAN force constants in VASP, 2 runs (216 atoms): 2,480 to 3,186 s each on 32 vCPUs (AMD EPYC, Intel Xeon).", "the T-matrix, and the Boltzmann equation in phono3py, 3 runs: 238 to 359 s each on 16 vCPUs (AMD EPYC, Intel Xeon).", "the scattering's phase shifts, for any resonances, 3 runs: 63 to 103 s each on 16 vCPUs (AMD EPYC).", "HSE06 relaxation in VASP (64 atoms): 1,493 s on 16 vCPUs (Intel Xeon).", "HSE06 single point, with the orbitals' phases, in VASP (64 atoms): 433 s on 16 vCPUs (Intel Xeon).", "HSE06 force constants in VASP, 2 runs (64 atoms): 2,086 to 2,130 s each on 16 vCPUs (AMD EPYC, Intel Xeon).", "PBEsol relaxation in VASP, 2 runs (64 atoms): 328 to 353 s each on 16 vCPUs (AMD EPYC).", "PBEsol force constants in VASP (64 atoms): 568 s on 16 vCPUs (AMD EPYC)."]}